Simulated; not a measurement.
{"formula": "La6SnS4", "space_group": "Cmcm", "property": "electric field gradients and quadrupole couplings", "method": {"name": "r²SCAN+rVV10", "program": "dft", "known_error": "In our tests on 74 crystals, none a known magnet or with a U, 83 quadrupole couplings lay typically 10% from the measured ones, but small ones can be far off, and in four salts with nearly degenerate d orbitals Fe's Mössbauer splittings were mostly 1.6 to 3 times too large."}, "notes": ["The gradients are for atoms at rest. Vzz is the tensor's principal value of largest size. A coupling is the size of eQVzz/h, for the isotope's tabulated quadrupole moment Q (Stone, IAEA, INDC(NDS)-0833, 2021). A site's number counts its element's sites in the structure's order.", "Spin–orbit coupling is left out, which can move the gradients at and beside Sn. In our tests it moved some heavy elements' by next to nothing, and Bi's in Bi₂Se₃ by over half.", "The gradients are those of the magnetic state, whose order, uneven filling of the orbitals or slight distortion can give a site a gradient or an asymmetry that the structure's symmetry forbids. Where it makes a site's atoms differ, the largest is given. An NQR line leaves out the hyperfine field of that order, which would split it.", "The remaining notes are on the crystal's structure and ground state.", "r²SCAN+rVV10 can give a metal moments that are too large, or that the real one lacks, and can choose the wrong order."], "caution": "Some of these results are doubtful; see the notes after them.", "values": {"sites": {"La1": {"Vzz_1e21_V_per_m2": -3.38, "asymmetry": 0.77, "Vzz_axis": "towards a neighbouring S", "isotope": "139La", "quadrupole_coupling_size_MHz": 16.8, "highest_NQR_line_MHz": 3.38}, "La2": {"Vzz_1e21_V_per_m2": -5.54, "asymmetry": 0.52, "Vzz_axis": "along c", "isotope": "139La", "quadrupole_coupling_size_MHz": 27.6, "highest_NQR_line_MHz": 5.75}, "La3": {"Vzz_1e21_V_per_m2": 2.69, "asymmetry": 0.85, "Vzz_axis": "towards a neighbouring S", "isotope": "139La", "quadrupole_coupling_size_MHz": 13.4, "highest_NQR_line_MHz": 2.65}, "La4": {"Vzz_1e21_V_per_m2": 6.01, "asymmetry": 0.14, "Vzz_axis": "at 22° to its shortest bond (to S)", "isotope": "139La", "quadrupole_coupling_size_MHz": 30.0, "highest_NQR_line_MHz": 6.41}, "Sn": {"Vzz_1e21_V_per_m2": -10.2, "asymmetry": 0.04}, "S1": {"Vzz_1e21_V_per_m2": -0.91, "asymmetry": 0.76, "isotope": "33S", "quadrupole_coupling_size_MHz": 1.54, "highest_NQR_line_MHz": 0.838}, "S2": {"Vzz_1e21_V_per_m2": 0.51, "asymmetry": 0.79, "isotope": "33S", "quadrupole_coupling_size_MHz": 0.855, "highest_NQR_line_MHz": 0.47}}}, "structure": {"cell": {"a": 4.286, "b": 13.64, "c": 21.199}, "sites": [["La", "4a", 0, 0, 0], ["La", "4c", 0, 0.1658, 0.25], ["La", "8f", 0, 0.2691, 0.5836], ["La", "8f", 0, 0.4598, 0.1587], ["Sn", "4c", 0, 0.8408, 0.25], ["S", "8f", 0, 0.0965, 0.1225], ["S", "8f", 0, 0.363, 0.0391]], "relaxed_in": "r²SCAN+rVV10", "starting_structure": "a calculated one from the Alexandria database"}, "ground_state": {"method": "r²SCAN+rVV10", "program": "dft", "energy_above_hull_meV_per_atom": 33, "magnetic_order": "ferromagnetic", "kind_of_order_is_decided_in_this_method": false}, "notes_on_the_results": {"notes": ["At Sn, S1 and S2, a coarser mesh of k-points may change the gradient by up to a quarter, or by 0.04 × 10²¹ V/m² where it is small.", "Where the asymmetry is near 1, Vzz's sign and axis say little.", "The remaining notes are on the crystal's structure and ground state.", "The magnetic order is undecided, since a rougher run with opposed spins, which are slight within the atomic spheres, ended near or below parallel spins and wasn't followed up."]}, "run_times": {"this_property": ["r²SCAN+rVV10 single point with electric field gradients, 2 runs (22 atoms, spin-polarised): 2.5 min (160 k-points) and 3.5 min (300 k-points) on 16 vCPUs (AMD EPYC)."]}}